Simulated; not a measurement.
{"formula": "Ag2SO4", "space_group": "I-42m", "property": "dielectric response", "method": {"name": "r²SCAN perturbation theory, at 0 K", "program": "dft", "known_error": "In our tests against measurements, in r²SCAN, electronic permittivities under 5, in transition metals' compounds, were typically 10% off (4 crystals), and static ones under 20 were 4% off (85, mostly measured at room temperature)."}, "notes": ["In our tests on crystals that have gaps under 1.5 eV and no Pb or Bi, the electronic permittivity was up to 40% off.", "The indices and the reflectance, at normal incidence, hold well below the gap and above the vibrations, and the polarisability is by Clausius and Mossotti's relation. A single permittivity is a mean over directions, and the single index and the reflectance follow from the mean electronic permittivity. The principal indices are listed lowest first, and the birefringence is their spread.", "Tensors have x along a and y in the plane of a and b, and a Born tensor is that of the atom at its site's listed position, with a row for each direction of the field.", "The listed frequencies are harmonic, at Γ and transverse, with each degenerate set given once. Stability away from Γ wasn't calculated.", "The static permittivity is for a cell that keeps its shape, so it leaves out any part from a piezoelectric strain.", "The remaining notes are on the crystal's structure and ground state.", "r²SCAN puts Cu's and Ag's filled d levels too high, so such a compound's gap is typically 0.8 to 1.5 eV too narrow, and can close."], "caution": "The crystal's structure or ground state is in some doubt; see the notes after the results.", "values": {"static_permittivity": 10.5, "electronic_permittivity": 3.12, "ionic_permittivity": 7.39, "refractive_index": 1.77, "principal_refractive_indices": [1.761, 1.761, 1.779], "birefringence": 0.018, "reflectance_below_the_gap": 0.077, "electronic_polarisability_Å3_per_formula_unit": 10.4, "static_permittivity_tensor": [[6.63, 0, 0], [0, 6.63, 0], [0, 0, 18.3]], "electronic_permittivity_tensor": [[3.1, 0, 0], [0, 3.1, 0], [0, 0, 3.17]], "born_charges_e": [{"site": "Ag", "mean": 1.35, "tensor": [[1.53, 0.11, 0], [-0.11, 1.53, 0], [0, 0, 0.98]]}, {"site": "S", "mean": 3.61, "tensor": [[3.67, 0, 0], [0, 3.67, 0], [0, 0, 3.49]]}, {"site": "O", "mean": -1.58, "tensor": [[-1.69, -0.27, -0.59], [-0.27, -1.69, -0.59], [-0.5, -0.5, -1.36]]}], "infrared_active_frequencies_cm-1": [48, 72, 109, 212, 559, 610, 1012, 1054], "permittivity_that_each_adds": [4.88, 0.7, 0.39, 0.86, 0.03, 0.12, 0.13, 0.27], "other_optical_frequencies_cm-1": [82, 281, 393, 491, 955], "highest_polar_longitudinal_frequency_cm-1": 1125}, "measured": ["Measured on Ag2SO4 (Fddd): refractive index 1.758."], "structure": {"cell": {"a": 5.953, "c": 5.959}, "sites": [["Ag", "4d", 0, 0.5, 0.25], ["S", "2a", 0, 0, 0], ["O", "8i", 0.1459, 0.1459, 0.141]], "relaxed_in": "r²SCAN", "starting_structure": "a calculated one from the Alexandria database"}, "ground_state": {"method": "r²SCAN", "program": "dft", "energy_above_hull_meV_per_atom": 26, "magnetic_order": "none"}, "notes_on_the_results": {"notes": ["Of the 7.39 that the ions add to the mean permittivity, 4.88 comes from the vibration at 48 cm⁻¹ (kinetic energy 49% O, 31% Ag and 20% S), 0.86 from that at 212 cm⁻¹ (61% O, 21% Ag and 18% S) and 0.70 from that at 72 cm⁻¹ (60% O and 35% Ag). The polar vibrations' mean frequency, weighted by what each adds and taken over inverse squares, is 57 cm⁻¹.", "The lowest optical vibration's kinetic energy is 49% O, 31% Ag and 20% S, and the highest one's 56% O and 44% S.", "The remaining notes are on the crystal's structure and ground state.", "The crystal lies 26 meV per atom above another structure of this formula, one from the Materials Project in space group Fddd."]}, "run_times": {"this_property": ["r²SCAN DFPT Γ-point phonons, permittivity and Born charges with their ground state (7 atoms, 192 k-points, further k-points of its own for the field's response): 25 s on 16 vCPUs (Intel Xeon)."]}}